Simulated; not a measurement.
{"property": "migration barrier of a dopant or an impurity", "host": "TiO2", "host_structure": "anatase", "guest": "Li", "defect": "interstitial Li", "charge": 1, "unpaired_electrons": 0, "choice_of_charge": "Only this charge was tried. It needn't be the stable one at a given Fermi level.", "definition": "The highest point of the lowest path that was found on which the guest can travel without end in at least one direction, counted from the defect's lowest form (a form is a relaxed local minimum), at a fixed charge and spin. As for diffusion in equilibrium, the path needn't pass through that form, though a guest that starts there has to get out of it first. The guest may take a host atom's site while that atom stays beside it (within 3.3 Å for the lowest form, unless the path has a lower one, and about 4.7 Å on the way, or 0.3 Å more in the larger cell). It leaves out the energy to form the defect, and any trapping at others.", "method": "Plane-wave PAW DFT in our DFT code, on the host's r²SCAN lattice, with the supercell fixed and all atoms free. Forms were relaxed from many starts and joined by climbing-image elastic bands, in r²SCAN at 420 eV, in 96 sites with one mean-value k-point. The search then went on from its low forms and hops in 216 sites with one mean-value k-point. In all it took 40 relaxations and 10 bands in r²SCAN. r²SCAN's barrier is from single points on the deciding structures, at 520 eV with 2×2×2 k-points. HSE06's adds to each of those the change from r²SCAN to HSE06 in the 96-site cell, where both relaxed the forms and the bands. HSE06 had no search of its own. The barrier has no spin polarisation. Single points at 420 eV, with the searches' k-points, then tested the lowest form and the highest saddle against r²SCAN's triplet and, if that lay under 2.5 eV above, against a start with opposite spins. Warnings about magnetism can come from those. A charged cell has a uniform background, and no correction, which would nearly cancel in a barrier. There is no zero-point, thermal, spin–orbit or added dispersion term.", "known_errors": "Against measured barriers of interstitials, r²SCAN missed 13 in covalent semiconductors, mostly silicon, by 0.11 eV on average (at worst 0.75 too low); 5 of H, Li and He in TiO₂, SnO₂ and In₂O₃ by 0.42 eV on average (at worst 1.15 too low); and 10 loosely measured ones, most in nitrides, by 0.43 eV on average (at worst 1.15 too low). HSE06 did about as well. None was of a halogen or in HfO₂, ZrO₂ or Al₂O₃, and a measured barrier can include trapping or be along a harder direction. The search can miss a lower form or path. A second one, with other random starts and twice the effort, moved 3 of 97 barriers by over 0.1 eV. VASP, on the same structures, came within 0.02 eV of 18 r²SCAN barriers of closed-shell defects in hosts with a gap, on average, and 0.11 at worst.", "migration_barrier_eV": {"r2SCAN": 0.56, "HSE06": 0.58}, "r2SCAN_barrier_is_for_travel": "in all three dimensions", "directions": {"about": "These are r²SCAN's as relaxed, and those by extent count from form A. Directions and planes are in the conventional cell, and stand for their equivalents, which together may span more dimensions than one path does. All but the lowest had a lighter search, and so are upper bounds.", "r2SCAN_barriers_by_extent_of_travel_eV": {"in all three dimensions": 0.56}}, "path": {"about": "Structures and energies here are r²SCAN's as relaxed, before the final single points, and energies count from form A. A letter stands for all of a form's copies by symmetry, and a hop may be taken either way. Up to five of the lowest forms are listed, with those on the path. Other atoms than those named may lie well off their sites.", "forms": {"A": {"r2SCAN_energy_eV": 0.0, "is": "Li between the sites. Nearest to the guest are 4 O at 1.87 to 1.88 Å."}}, "hops": [{"hop": 1, "between": ["A", "A"], "largest_moves": "Li by 3.1 Å", "r2SCAN_energies_along_it_eV": [0.0, 0.07, 0.43, 0.56, 0.48, 0.25, 0.04, 0.0], "is_the_highest": true}], "a_sequence_of_hops_that_repeats": [1], "at_the_highest_saddle": "Nearest to the guest are 2 O at 1.88 Å and 4 O at 2.14 Å."}, "r2SCAN_as_relaxed_by_sites_in_the_supercell_eV": {"96": 0.56, "216": 0.56, "96, for the larger cell's form and saddle": 0.56}, "structures": {"about": "The cells are the host's r²SCAN ones. The atoms are those within 4.5 Å of the guest, in Å from it, as r²SCAN relaxed them. The saddle needn't lie beside the lowest form.", "space_group": "I4_1/amd (141)", "conventional_cell_ang": [[3.778, 0.0, 0.0], [0.0, 3.778, 0.0], [0.0, 0.0, 9.583]], "supercell_ang": [[0.0, 11.334, -9.583], [-11.334, 0.0, -9.583], [-11.334, 0.0, 9.583]], "lowest_form": ["Li 0.00 0.00 0.00", "O 0.00 1.83 -0.38", "O 0.00 -1.83 -0.38", "O -1.83 0.00 0.41", "O 1.83 0.00 0.41", "O 0.00 0.00 -2.75", "Ti -1.95 1.94 0.01", "Ti 1.95 1.95 0.01", "Ti -1.95 -1.95 0.01", "Ti 1.95 -1.95 0.01", "O 0.00 0.00 2.78", "Ti 0.00 1.92 -2.39", "Ti 0.00 -1.92 -2.39", "Ti -1.92 0.00 2.42", "Ti 1.92 0.00 2.42", "O -1.89 1.92 -1.97", "O 1.89 1.92 -1.97", "O -1.89 -1.92 -1.97", "O 1.89 -1.92 -1.97", "O -1.92 1.89 1.99", "O -1.92 -1.89 2.00", "O 1.92 1.89 2.00", "O 1.92 -1.90 2.00", "O -3.79 1.88 -0.39", "O 3.79 1.88 -0.39", "O -3.79 -1.88 -0.39", "O 3.79 -1.88 -0.39", "O -1.88 3.79 0.42", "O 1.88 3.79 0.42", "O -1.88 -3.79 0.42", "O 1.88 -3.79 0.42"], "highest_saddle": ["Li 0.00 0.00 0.00", "O 0.00 0.98 -1.60", "O 0.00 -0.98 1.60", "O -1.77 -0.93 -0.76", "O 1.77 -0.93 -0.76", "O -1.77 0.93 0.76", "O 1.77 0.93 0.76", "Ti -1.99 0.99 -1.26", "Ti 1.99 0.99 -1.26", "Ti -1.99 -0.99 1.26", "Ti 1.99 -0.99 1.26", "O 0.00 -2.86 -1.60", "O 0.00 2.86 1.60", "O -1.95 -2.83 0.80", "O 1.95 2.83 -0.80", "O 1.95 -2.83 0.80", "O -1.95 2.83 -0.80", "Ti -1.89 -2.81 -1.20", "Ti 1.89 2.81 1.20", "Ti 1.89 -2.81 -1.20", "Ti -1.89 2.81 1.20", "Ti 0.00 0.95 -3.56", "Ti 0.00 -0.95 3.56", "O -1.91 0.96 -3.19", "O 1.91 0.96 -3.19", "O 1.91 -0.96 3.19", "O -1.91 -0.96 3.19", "O 0.00 -0.94 -3.98", "O 0.00 0.94 3.98", "O -3.81 0.89 -1.60", "O 3.81 0.89 -1.60", "O -3.81 -0.89 1.60", "O 3.81 -0.89 1.60"]}, "warnings_in_any_run_including_those_set_aside": {"cutoff_below_recommended": "The cutoff of 420 eV is below the recommended 500 eV.", "lost_moment": "An atom or the cell lost its initial magnetic moment."}, "run_times": ["a first look at one charge, with several r²SCAN relaxations side by side, in our DFT code (97 atoms): 204 s on 16 vCPUs (AMD EPYC).", "a stretch of the search, which is many r²SCAN relaxations and elastic bands, in our DFT code, 2 runs (97 to 217 atoms): 1,195 to 1,363 s each on 16 vCPUs (AMD EPYC).", "r²SCAN single point, in our DFT code, 2 runs (97 atoms): 31 to 34 s each on 16 vCPUs (AMD EPYC).", "r²SCAN single point, at the higher cutoff and on the finer mesh, in our DFT code, 2 runs (217 atoms): 194 to 216 s each on 16 vCPUs (AMD EPYC).", "relaxations in r²SCAN and then in HSE06, in our DFT code (97 atoms): 106 s on 16 vCPUs (AMD EPYC).", "elastic bands in r²SCAN and then in HSE06, with their ends' relaxations, in our DFT code (97 atoms): 379 s on 16 vCPUs (AMD EPYC).", "HSE06 single point, in our DFT code (97 atoms): 68 s on 16 vCPUs (AMD EPYC).", "r²SCAN single points that test a closed shell against spin-polarised states, in our DFT code, 3 runs (97 to 217 atoms): 58 to 239 s each on 16 vCPUs (AMD EPYC)."]}